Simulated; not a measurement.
{"material": "amorphous Si₆₅N₁₈C₁₇ at 2.502 g/cm³", "family": "covalent amorphous films", "design": {"base": "Si", "second": "N", "second_percent": 18, "third": "C", "third_percent": 17, "fourth": null, "fourth_percent": 0, "packing": 97}, "nominal_atomic_percent": {"C": 17.0, "N": 18.0, "Si": 65.0}, "method": "One cell of this glass, which learned potentials quenched from the melt and DFT then relaxed. One cell's values scatter about the glass's. Springs hindered gas molecules from forming while it was hot, and where there is Si they also hinder any O from bonding to C or H. The density is an input. So fast a quench leaves far more dangling bonds than a real film has, and the composition may really crystallise or unmix. VASP then calculated the cells in r²SCAN+rVV10 at one k-point, without spin. A cell counts as relaxed if no force is over 0.15 eV/Å. A learned potential proposes how the ions follow a strain or a field, and directions in which it slides are pinned. That can leave one cell's modulus a fifth too high. The moduli are Voigt's averages, an upper bound. Neighbours are counted within 0.4 Å of the sum of their covalent radii but not across four-membered rings, and their means are over the atoms other than hydrogen. The mean bond length averages each kind of bond's median, and leaves out bonds to hydrogen. The formation energy is from the elements' crystals and molecules, whose runs had their own cutoff and k-meshes, with no correction. The electrons' responses are plain r²SCAN's. The spectrum is of independent electrons on a finer mesh, with the empty bands raised by HSE06's shift. The index is at 633 nm, from ε∞ in a finite field, with that spectrum's dispersion. A defect's absorption can pull a cell's index below √ε∞.", "check_against_measurements": {"summary": "Against measurements on deposited films, at their measured densities, this method's mean error, and its root-mean-square error in a change, were: Young's modulus 15% high and 31% (9 cases, and 4 with no value); index 31% high and 76% (10 cases, and 7 with no value); dielectric constant κ 4% low and 23% (13 cases, and 1 with no value). Over amorphous materials of all sorts, they were 1% high and 2% for 50 bond lengths, and 1% high and 13% for 53 coordination numbers. The index did no better than predicting no change. No formation energy or thermal conductivity was compared.", "properties": {"Young's modulus": {"bar": "missed, with an error in a change of 31%, against a bar of 22% and 143% for predicting no change", "least_change_taken_as_resolved": "37%"}, "dielectric constant κ": {"bar": "missed, with an error in a change of 23%, against a bar of 15% and 40% for predicting no change", "least_change_taken_as_resolved": "27%"}, "mean bond length": {"bar": "missed, with an error in a change of 2.7% among films, against a bar of 2% and 22% for predicting no change", "least_change_taken_as_resolved": "4%"}, "mean coordination number": {"bar": "missed, with an error in a change of 13% (15% among films), against a bar of 10% and 69% for predicting no change", "least_change_taken_as_resolved": "17%"}}, "failed": {"refractive index": "an error in a change of 76%, against a bar of 3.5% and 18% for predicting no change"}}, "atoms_in_the_cell": {"C": 17, "N": 18, "Si": 65}, "density_g_per_cm3": 2.502, "youngs_modulus_gpa": 157.992, "mean_coordination": 3.66, "mean_bond_length_angstrom": 2.033, "formation_energy_ev_per_atom": -0.085, "pressure_gpa": -3.886, "bulk_modulus_gpa": 95.692, "shear_modulus_gpa": 64.495, "failures": [], "structure_from_the_learned_potential": {"cubic_cell_side_angstrom": 11.484, "positions_angstrom": {"C": [[4.149, 0.994, 1.369], [4.308, 4.084, 5.796], [1.789, 5.891, 3.045], [2.883, 6.355, 4.171], [7.678, 0.378, 2.912], [8.779, 0.189, 6.092], [5.689, 1.662, 7.115], [5.867, 7.943, 4.555], [3.965, 8.237, 2.571], [9.722, 3.194, 6.615], [0.696, 3.265, 8.206], [5.034, 2.126, 3.896], [6.222, 10.986, 5.107], [4.82, 11.29, 2.052], [3.429, 9.486, 5.549], [1.217, 3.797, 5.208], [9.453, 2.355, 4.088]], "N": [[5.64, 5.421, 3.142], [3.657, 6.0, 0.657], [6.12, 3.24, 1.439], [1.206, 8.697, 3.43], [7.457, 4.57, 4.898], [10.21, 5.031, 4.178], [0.169, 1.054, 5.63], [8.199, 6.815, 3.305], [10.468, 7.485, 5.09], [3.537, 3.715, 2.435], [2.983, 1.326, 5.851], [1.602, 7.863, 0.809], [6.758, 9.193, 2.07], [10.725, 7.016, 2.232], [1.94, 1.527, 3.355], [6.569, 4.618, 7.499], [4.417, 8.85, 0.072], [8.517, 9.335, 4.268]], "Si": [[8.848, 3.047, 8.334], [1.942, 6.193, 9.431], [11.111, 0.435, 10.393], [0.984, 1.561, 8.695], [4.098, 5.516, 10.491], [11.452, 4.028, 6.712], [10.714, 9.518, 10.539], [6.598, 10.505, 9.075], [9.017, 9.196, 8.881], [0.392, 4.528, 3.662], [6.921, 0.288, 6.714], [2.637, 4.906, 1.595], [7.127, 0.387, 11.021], [5.966, 4.844, 5.899], [9.083, 3.877, 4.965], [1.034, 0.51, 2.266], [6.396, 3.062, 8.253], [0.082, 10.032, 3.204], [5.85, 0.527, 3.441], [7.366, 8.308, 3.483], [0.591, 11.467, 6.986], [3.342, 7.709, 0.906], [2.766, 5.005, 5.579], [5.178, 8.689, 9.953], [4.658, 6.798, 3.546], [3.149, 1.387, 9.592], [10.099, 10.169, 1.256], [5.2, 9.525, 5.142], [3.486, 2.026, 2.796], [9.026, 1.225, 9.857], [9.92, 10.366, 6.995], [2.541, 0.955, 0.366], [11.26, 3.743, 1.484], [5.469, 2.023, 0.372], [0.572, 7.484, 10.925], [4.628, 0.303, 8.11], [10.604, 1.228, 1.137], [2.938, 11.135, 6.475], [8.315, 5.446, 11.391], [7.781, 3.803, 1.554], [9.707, 4.878, 9.601], [0.623, 4.264, 9.693], [4.643, 3.199, 9.993], [1.61, 3.323, 0.149], [1.549, 1.941, 5.023], [0.921, 7.392, 2.345], [3.746, 8.258, 7.171], [9.39, 6.847, 8.26], [7.097, 6.221, 7.985], [8.792, 1.851, 2.533], [9.959, 1.601, 5.606], [4.489, 2.29, 5.703], [7.999, 10.957, 4.517], [1.916, 6.69, 7.173], [5.04, 9.506, 1.672], [2.751, 8.379, 4.085], [6.268, 6.582, 10.148], [10.108, 9.17, 4.992], [7.773, 10.575, 1.534], [5.72, 7.175, 6.289], [7.361, 5.31, 3.326], [5.19, 3.755, 2.821], [10.457, 6.06, 0.746], [9.879, 6.631, 3.707], [11.042, 6.576, 6.557]]}}, "structure_relaxed_by_dft": {"cubic_cell_side_angstrom": 11.484, "positions_angstrom": {"C": [[4.171, 0.994, 1.373], [4.299, 4.084, 5.792], [1.783, 5.88, 3.034], [2.883, 6.343, 4.16], [7.687, 0.385, 2.928], [8.78, 0.173, 6.115], [5.679, 1.672, 7.105], [5.855, 7.943, 4.529], [3.958, 8.23, 2.561], [9.721, 3.187, 6.625], [0.663, 3.263, 8.249], [5.043, 2.125, 3.897], [6.229, 10.978, 5.123], [4.841, 11.28, 2.06], [3.425, 9.49, 5.535], [1.214, 3.801, 5.221], [9.487, 2.373, 4.08]], "N": [[5.65, 5.422, 3.121], [3.656, 5.999, 0.645], [6.13, 3.231, 1.461], [1.204, 8.692, 3.429], [7.46, 4.569, 4.898], [10.215, 5.032, 4.18], [0.168, 1.051, 5.638], [8.208, 6.81, 3.306], [10.486, 7.477, 5.088], [3.538, 3.712, 2.444], [2.98, 1.327, 5.843], [1.592, 7.859, 0.805], [6.758, 9.193, 2.073], [10.72, 7.024, 2.216], [1.945, 1.523, 3.365], [6.553, 4.643, 7.491], [4.42, 8.854, 0.073], [8.527, 9.321, 4.268]], "Si": [[8.822, 3.058, 8.321], [1.95, 6.202, 9.425], [11.087, 0.457, 10.427], [0.936, 1.531, 8.699], [4.096, 5.509, 10.483], [11.455, 4.031, 6.712], [10.664, 9.534, 10.563], [6.649, 10.487, 9.078], [9.002, 9.167, 8.881], [0.388, 4.517, 3.676], [6.912, 0.306, 6.707], [2.65, 4.895, 1.594], [7.116, 0.394, 11.056], [5.942, 4.87, 5.888], [9.081, 3.876, 4.969], [1.056, 0.503, 2.264], [6.373, 3.088, 8.244], [0.106, 10.037, 3.219], [5.866, 0.529, 3.448], [7.37, 8.299, 3.478], [0.59, 11.46, 6.985], [3.337, 7.713, 0.905], [2.766, 5.002, 5.56], [5.223, 8.674, 9.994], [4.662, 6.79, 3.524], [3.155, 1.409, 9.586], [10.07, 10.144, 1.289], [5.173, 9.551, 5.032], [3.496, 2.02, 2.801], [8.989, 1.253, 9.874], [9.931, 10.338, 6.985], [2.573, 0.982, 0.36], [11.28, 3.706, 1.499], [5.47, 2.031, 0.389], [0.57, 7.494, 10.917], [4.604, 0.316, 8.082], [10.626, 1.298, 1.168], [2.932, 11.131, 6.448], [8.3, 5.449, 11.399], [7.78, 3.787, 1.566], [9.707, 4.875, 9.606], [0.626, 4.287, 9.735], [4.653, 3.209, 9.994], [1.623, 3.315, 0.145], [1.54, 1.948, 5.025], [0.922, 7.382, 2.345], [3.738, 8.244, 7.15], [9.387, 6.829, 8.238], [7.113, 6.238, 7.962], [8.775, 1.855, 2.559], [9.954, 1.595, 5.605], [4.488, 2.297, 5.692], [7.999, 10.938, 4.526], [1.929, 6.671, 7.152], [5.03, 9.503, 1.677], [2.746, 8.364, 4.081], [6.305, 6.55, 10.146], [10.119, 9.162, 4.985], [7.747, 10.588, 1.547], [5.738, 7.178, 6.276], [7.37, 5.305, 3.323], [5.192, 3.747, 2.838], [10.418, 6.084, 0.732], [9.883, 6.625, 3.703], [11.065, 6.587, 6.559]]}}, "run_times": ["melt and quenches on learned NEPs in LAMMPS, and an anneal on PET-MAD-S 1.6, 6 runs (100 atoms): 5,237 to 6,301 s each on 4 vCPUs (AMD EPYC).", "r²SCAN+rVV10 relaxation in VASP, 6 runs (100 atoms): 277 to 745 s each on 16 vCPUs (AMD EPYC, Intel Xeon).", "r²SCAN response to a field in VASP (100 atoms): 2,091 s on 16 vCPUs (AMD EPYC).", "r²SCAN+rVV10 force constants in VASP (100 atoms): 620 s on 16 vCPUs (AMD EPYC).", "r²SCAN+rVV10 elastic constants in VASP, 6 runs (100 atoms): 648 to 951 s each on 16 vCPUs (AMD EPYC, Intel Xeon).", "HSE06 levels in VASP, 4 runs (100 atoms): 100 to 132 s each on 16 vCPUs (Intel Xeon).", "r²SCAN optical spectrum in VASP, 4 runs (100 atoms): 349 to 559 s each on 16 vCPUs (AMD EPYC, Intel Xeon).", "r²SCAN response to a field in VASP, with no result, 3 runs: 42 to 74 s each on 16 vCPUs (AMD EPYC, Intel Xeon)."]}